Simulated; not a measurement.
{"formula": "Eu2PdGe", "space_group": "Amm2", "property": "band gap", "method": {"name": "HSE06, without phonons or spin–orbit coupling", "program": "dft", "known_error": "In our tests HSE06 closed several narrow gaps, of up to 0.3 eV, and an optical one of 0.75 eV. A zero can also be false where the real crystal has a lower symmetry."}, "notes": ["The remaining notes are on the crystal's structure and ground state.", "r²SCAN puts Eu's filled 4f levels too high, which narrows the gap of a compound of divalent Eu or closes it, and its volume can be 5% too small.", "r²SCAN can choose the wrong magnetic order in a metal."], "values": {"band_gap_eV": 0.0}, "structure": {"cell": {"a": 4.449, "b": 4.498, "c": 10.444}, "sites": [["Eu", "2a", 0, 0, 0], ["Eu", "2b", 0.5, 0, 0.2873], ["Pd", "2a", 0, 0, 0.7047], ["Ge", "2b", 0.5, 0, 0.5856]], "relaxed_in": "r²SCAN", "starting_structure": "a calculated one from the Open Quantum Materials Database"}, "ground_state": {"method": "r²SCAN", "program": "dft", "energy_above_hull_meV_per_atom": 41, "band_gap_eV": 0.0, "magnetic_order": "ferromagnetic"}, "notes_on_the_results": {"notes": ["Neither spin has a gap at the Fermi level in HSE06."]}, "run_times": {"this_property": ["HSE06 single point with band energies, 2 runs (4 atoms, 162 k-points, bands at 11 k-points, spin-polarised): 24 to 93 s each on 16 vCPUs.", "PBEsol+U single point, 2 runs (4 atoms, 36 k-points, spin-polarised): 6 to 8 s each on 4 vCPUs (Intel Xeon).", "PBEsol+U search for the lowest filling of the orbitals (4 atoms, 36 k-points, spin-polarised, light settings): 22 s on 4 vCPUs (Intel Xeon).", "Together these used 34 vCPU-minutes."]}}